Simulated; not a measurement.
{"formula": "MgGaF5", "space_group": "C222_1", "property": "point defect", "of": {"defect": "Er on Mg's site"}, "method": {"name": "HSE06 supercell at one k-point, with the atoms held where r²SCAN left them after a search in PBEsol, and corrected for its size, with the 4f electrons of Er held in the core, as many as Er³⁺ has", "program": "VASP 6.6.1, with our DFT code for the band gap and the permittivities, and pydefect 0.10.1 for the correction", "known_error": "This sort of defect wasn't checked systematically, but donors' levels deeper than 0.1 eV were 0.3 eV from measured ones on average, and anion vacancies' 0.5 eV; any level at which the 4f shell of Er gains or loses an electron is missing, and so is any charge that needs one."}, "notes": ["Charges from +1 to −1 were calculated, in a supercell of 84 atoms whose images lie 10.0 Å apart. There, at one mean-value k-point, away from Γ, VASP relaxed eleven defect structures with PBEsol, and then, with r²SCAN, the best at each charge that the defect held. A relaxation stops, often at its first step in the second functional, once it is predicted to gain under 4 meV more in the first or 8 meV in the second, and that gain is counted. One that runs out of steps may have up to 50 meV left. The size correction (after Kumagai and Oba) uses a static permittivity of 5.5 to 6.5 by axis.", "This Er has its usual valence at a charge of +1, so at −1 the last electrons may be trapped on the host's atoms beside it. Only the nearest neighbours are listed, so longer bonds may be left out.", "The remaining notes are on the crystal's structure and ground state.", "The gap of a halide in r²SCAN is typically 25 to 35% too narrow, by our tests."], "caution": "Some of these results are doubtful; see the notes after them.", "structure": {"cell": {"a": 4.744, "b": 14.141, "c": 4.575}, "sites": [["Mg", "4b", 0, 0.1887, 0.25], ["Ga", "4b", 0, 0.4083, 0.25], ["F", "4a", 0.6626, 0, 0], ["F", "8c", 0.1716, 0.3026, 0.0338], ["F", "8c", 0.1953, 0.1018, 0.9973]], "relaxed_in": "r²SCAN", "starting_structure": "a calculated one, made by putting other elements into a structure from the Materials Project or the Crystallography Open Database and relaxing it with the learned potential PET-OMat"}, "values": {"host_band_gap_eV": 8.34, "stable_charges": null, "transition_levels": [{"charges": "+1/-1", "above_valence_band_eV": null, "below_conduction_band_eV": null}]}, "ground_state": {"method": "r²SCAN", "program": "our DFT code", "energy_above_hull_meV_per_atom": 17, "magnetic_order": "none"}, "notes_on_the_results": {"notes": ["VASP then ran HSE06 on three of the defect's structures and on the perfect cell, with the atoms held. Those are the states that were stable in r²SCAN or might become so, and the hybrid hasn't tested any other charge. The valence-band top is the perfect cell's highest level, moved by r²SCAN's step from its k-point to the true top, and the gap of 8.3 eV is HSE06's by our DFT code.", "As the Fermi level rises through the gap, the defect's charge seems to go from +1 to −1. (+1/−1) isn't settled: at a charge of 0, the study in r²SCAN, with self-interaction taken out, traps its electron, and the hybrid binds it less than that study does, and by under 0.6 eV if at all, on a structure from that study. Whatever that state's energy, the charges +1 and −1 cross 7.31 eV above the valence-band top and 1.03 eV below the conduction-band bottom, so the donor level is at least that deep. The charge of −1 may not be stable at all, since the state at a charge of 0 may lie lower.", "Counting from the valence-band top, the study from r²SCAN's energies, in the same gap, has (+1/0) at 6.84 eV; (0/−1) unsettled at 7.62 eV. That study's energy at a charge of 0 isn't plain r²SCAN's, whose self-interaction tends to spread a carrier. The trapped electron's energy is taken from its orbital, as calculated in the same structure without that carrier.", "At a charge of +1, it has 6 F at 2.06 to 2.23 Å, where Mg had 6 F at 1.93 to 2.06 Å. At a charge of −1, it has 7 F at 2.07 to 2.29 Å, where Mg had 6 F at 1.93 to 2.06 Å, and one F atom has moved 1.4 Å towards the defect's site.", "With self-interaction taken out, the study in r²SCAN traps an electron 1.50 eV from the conduction-band bottom, at a charge of 0. Methods can differ by half an eV or more on such a carrier, even on one structure.", "The 4f electrons of Er are held in the core, so any band edge, level or trapping that they would bring is left out. At a charge of −1 the extra electrons spread widely from each of the search's usual starting structures that settled in PBEsol, whose conduction band lies too low. So four distorted starting structures were relaxed again at a k-point where that band lies 0.57 eV higher. The lowest structure that kept those electrons localised was relaxed in r²SCAN at the usual k-point, and kept them there too.", "These further numbers aren't settled. A state at a charge of 0 isn't counted, since a carrier is bound less than in r²SCAN with its self-interaction taken out. If it is counted, then by HSE06's own states, at +1, 0 and −1, the metastable (+1/0) lies 0.20 eV below the conduction-band bottom.", "HSE06 often makes so wide a gap too narrow, by a few tenths of an eV or, in the widest, by over 2 eV, so levels may lie further from one edge or both than is given, and one just inside the true gap may be missed."]}, "run_times": {"this_property": ["Our DFT code, r²SCAN single point (14 atoms, 75 k-points): 11 s on 4 vCPUs (Intel Xeon).", "Our DFT code, HSE06 single point (14 atoms, 36 k-points): 16 s on 16 vCPUs (AMD EPYC).", "Our DFT code, r²SCAN single point with band energies (14 atoms, 144 k-points, bands at 4 k-points): 12 s on 4 vCPUs (AMD EPYC).", "Our DFT code, r²SCAN DFPT Γ-point phonons, permittivity and Born charges with their ground state (14 atoms, 75 k-points, further k-points of its own for the field's response): 27 s on 16 vCPUs (AMD EPYC).", "pydefect, finite-size charge corrections, 20 runs: 2 to 3 s each on 4 vCPUs (AMD EPYC), summing to 55 s.", "Its runs, timed or not, include those on the perfect crystal, and the semilocal search for the defect's structures."]}}